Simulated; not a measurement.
{"formula": "BiTaO4", "space_group": "Pnna", "property": "the electronic and static permittivities, Born charges and optical vibrations at Γ", "method": {"name": "the dielectric response, starting from the crystal as relaxed in PBE", "program": "our DFT code", "run_in": "PBE", "as_run": ["Our DFT code calculated the response to a field and the vibrations at Γ by perturbation theory in PBE, for the relaxed crystal."], "by_quantity": ["birefringence: PBE, of the electrons alone, at long wavelengths; in size", "refractive index: PBE, of the electrons alone, at long wavelengths"], "in_general": "Perturbation theory gives the electronic permittivity and, except in most magnets, the Born charges. Where it can't take the ground state's functional, another stands in. Harmonic vibrations give the ions' part. Against measurements, r²SCAN's electronic permittivity was typically 5% off (HSE06's 2%), at worst 31% high or 66% low, and the top frequency 3%. Across 120 crystals, r²SCAN's static permittivity was typically 4% off below 20, and 21% above. Our DFT code gives the electrons' response and force constants. A repeat uses VASP. Our own scripts take slopes where runs give only forces or Berry phases, impose symmetry and sum rules, find the modes, and apply Gonze and Lee's formulas."}, "notes": ["Our DFT code calculated the response to a field and the vibrations at Γ by perturbation theory in PBE, for the relaxed crystal."], "values": {"electronic_permittivity": 5.76, "static_permittivity": 53.1, "refractive_index": 2.399, "birefringence": 0.075, "lowest_optical_vibration_at_Γ_in_cm⁻¹": 33, "highest_vibration_at_Γ_without_the_longitudinal_shift_in_cm⁻¹": 861, "highest_vibration_at_Γ_with_the_longitudinal_shift_in_cm⁻¹": 861}, "structure": {"cell": {"a": 5.738, "b": 11.909, "c": 5.04}, "sites": [["Bi", "4c", 0.25, 0, 0.2175], ["Ta", "4d", 0.6343, 0.25, 0.25], ["O", "8e", 0.0832, 0.0978, 0.9096], ["O", "8e", 0.1484, 0.6969, 0.006]], "relaxed_in": "PBE", "starting_structure": "a measured one from the Crystallography Open Database"}, "notes_on_the_results": {"notes": ["Electronic permittivity ε∞, with the ions held: 5.73 along a, 5.95 along b and 5.59 along c, with a mean of 5.76. Well below the gap and above the vibrations, the mean gives a refractive index of 2.399, and the birefringence is 0.075.", "Born charges in e, as means over directions: Bi +4.37 (principal values +3.77, +4.21 and +5.12), Ta +7.52, O1 −2.87 (principal values −4.71, −2.86 and −1.05), O2 −3.07 (principal values −5.64, −2.25 and −1.32).", "Static permittivity, with the ions free and the cell held: 29.8 along a, 98.6 along b and 30.9 along c, with a mean of 53.1. Of the 47.3 that the ions add to the mean, 15.0 comes from the vibration at 92 cm⁻¹ (kinetic energy 50% O, 33% Bi and 17% Ta) and 8.81 from that at 38 cm⁻¹ (76% Bi and 22% O). The polar vibrations' mean frequency, weighted by what each adds and taken over inverse squares, is 75 cm⁻¹.", "Optical vibrations at Γ, without the longitudinal shift, run from 33 to 861 cm⁻¹, and number 69. The lowest one's kinetic energy is 66% Bi, 23% Ta and 11% O, and the highest one's 99% O. With the field that a long polar wave brings, the polar vibrations reach 732 cm⁻¹ at most, so the highest frequency is still the 861 of one that isn't polar."]}, "run_times": {"this_calculation": ["Our DFT code, PBE DFPT Γ-point phonons, permittivity and Born charges with their ground state (24 atoms, 24 k-points, 6×6×6 k-mesh for the field's response in a reduced basis): 3.8 min on 16 vCPUs (AMD EPYC)."]}}